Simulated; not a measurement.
{"formula": "FeCo", "space_group": "P4mm", "property": "magnetocrystalline anisotropy and orbital moments", "method": {"name": "r²SCAN with spin–orbit coupling, in the projected form, by second variation, summed by tetrahedra", "program": "dft", "known_error": "On 20 ferromagnetic metals in our tests, given their measured structures and orders, it had the measured easy direction for 16 and the anisotropy constant within a factor of two for 10, but another order can reverse its sign. r²SCAN has no unique form for spins that can tilt. On 60 random magnets with small cells, in the DFT code but with smearing, older PAW data and coarser k-meshes, the spin–orbit part in its multicollinear form, which we trust less, differed from the projected form's by a median of 21%, and had the other sign for 6. In the projected form, second variation came within 10% of self-consistent runs for 56 of the 58 of those that had both."}, "notes": ["The anisotropy is for 0 K, and includes the dipolar energy. We haven't tested the orbital moments against measurements.", "An element's sites are numbered as they come in the structure.", "The remaining notes are on the crystal's structure and ground state.", "r²SCAN puts the magnetic metals Cr, Fe and Co too low in energy beside many of their compounds, so one that has been made can seem unstable, most of all where that element is among its competing phases.", "r²SCAN can give a metal moments that are too large, or that the real one lacks, and can choose the wrong order."], "structure": {"cell": {"a": 2.827, "c": 11.419}, "sites": [["Fe", "1a", 0, 0, 0], ["Fe", "1a", 0, 0, 0.2486], ["Fe", "1a", 0, 0, 0.4986], ["Fe", "1b", 0.5, 0.5, 0.8674], ["Co", "1a", 0, 0, 0.7463], ["Co", "1b", 0.5, 0.5, 0.1236], ["Co", "1b", 0.5, 0.5, 0.3722], ["Co", "1b", 0.5, 0.5, 0.6204]], "relaxed_in": "r²SCAN", "starting_structure": "a calculated one from the Alexandria database"}, "values": {"anisotropy_constant_MJ_per_m3": -0.27, "anisotropy_energy_meV_per_magnetic_atom": -0.02, "easy_plane_at_right_angles_to": "c", "direction_is_clear_of_the_k_point_error": true, "field_that_turns_it_out_of_the_plane_T": 0.28, "spin_magnetisation_T": 2.42, "orbital_moments_μB": {"spins along c": {"Fe1": 0.053, "Fe2": 0.052, "Fe3": 0.053, "Fe4": 0.052, "Co1": 0.072, "Co2": 0.066, "Co3": 0.065, "Co4": 0.068}, "spins along a": {"Fe1": 0.053, "Fe2": 0.052, "Fe3": 0.053, "Fe4": 0.05, "Co1": 0.077, "Co2": 0.067, "Co3": 0.065, "Co4": 0.07}}}, "measured": ["Measured on Fe0.5Co0.5 (alloy): magnetic anisotropy constant -0.0068 MJ/m³ (293 K, K1; composition in %).", "Measured on Fe0.5Co0.5 (alloy): magnetic anisotropy constant -0.0068 MJ/m³ (293 K, K1).", "Measured on CoFe (phase not stated): saturation magnetisation 2.45 T (nominal 50% Co binary alloy).", "Measured on Fe50Co50 (phase not stated): saturation magnetisation 2.46 T.", "Measured on FeCo (phase not stated): saturation magnetisation 2.45 T (Permendur, nominal 50% Co)."], "ground_state": {"method": "r²SCAN", "program": "dft", "energy_above_hull_meV_per_atom": 45, "magnetic_order": "ferromagnetic"}, "notes_on_the_results": {"notes": ["Spin–orbit coupling is added to the collinear state by second variation. In r²SCAN the spin moments within atomic spheres are Fe1 2.99, Fe2 3.08, Fe3 3.05, Fe4 2.94, Co1 2.01, Co2 1.96, Co3 1.94, Co4 1.99 μB. The magnetic atoms are taken to be those of Fe1, Fe2, Fe3, Fe4, Co1, Co2, Co3 and Co4.", "The spins lie in the plane at right angles to c. Along c they cost 0.0195 meV per magnetic atom more, so K = −0.274 MJ/m³, to within about 0.047 from the k-points and how they are summed.", "In meV per magnetic atom, the energy along a less that along c is made of −0.0160 from spin–orbit coupling in second variation with smearing, −0.0021 from removing the smearing and −0.0015 from the dipolar fields between the atoms (without a sample's shape). Half the change in each element's spin–orbit energy is Fe −0.0011, Co −0.0149. That splits what two elements cause together equally between them, and would add up to the first part if second order were exact.", "Orbital moments are means over a site's atoms, projected on orthogonalised (Löwdin) atomic orbitals, in second variation, and positive where parallel to the atom's spin.", "As a magnet it has no easy axis, and so no magnetic hardness.", "The dipolar part is summed over the spin density of the run without spin–orbit coupling. It leaves out each atom's field on itself, taking an atom to be all the points that lie nearest to it. With touching spheres as the atoms, it would be −0.0014 meV per magnetic atom, in place of −0.0015.", "In its projected form, r²SCAN sees the spin density only along the direction that is being tested, so a tilt of the spins away from that direction has no exchange field.", "The finest k-mesh has 3,200 points. The directions' energies are summed on it by tetrahedra, which have no smearing but converge more slowly with the k-mesh. The density, the spin and orbital moments and the elements' shares have a Gaussian smearing of 0.1 eV. The PAW data and the cutoff, of 561 eV, are the defaults of the DFT code.", "The remaining notes are on the crystal's structure and ground state.", "The crystal lies 45 meV per atom above another structure of this formula, a measured one (COD 9004229) in space group Pm-3m."]}, "run_times": {"this_property": ["r²SCAN single point (8 atoms, 400 k-points, spin-polarised): 21 s on 4 vCPUs (Intel Xeon).", "NumPy and SciPy, dipolar sum over the spin density: 2 s on 4 vCPUs (Intel Xeon).", "r²SCAN single point with force-theorem magnetic anisotropy, continued from the converged state (8 atoms, 400 k-points, 3,200-point k-mesh for the non-self-consistent bands, spin-polarised): 3.9 min on 4 vCPUs (Intel Xeon).", "Together these used 17 vCPU-minutes."]}}